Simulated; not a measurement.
{"formula": "CaGa2O4", "space_group": "Pna2_1", "property": "Seebeck coefficient against doping and temperature", "of": {"carriers": "electrons"}, "method": {"name": "Boltzmann equation at a constant relaxation time, on r²SCAN's bands with spin–orbit coupling", "program": "The DFT code and BoltzTraP2 26.3.1", "known_error": "In our only tests with gaps over 1 eV in r²SCAN, on three oxides and TiCoSb, whose gaps reach 2.2 eV, it fell short of all 14 measured coefficients, typically by a third. Our checks add no k-points between the lines that a note describes, so a value can occasionally be off by several times what they show, above all where many bands cross near an edge, as in a supercell."}, "notes": ["Each mass is that of one parabolic band with as many electrons and the same conductivity or Seebeck coefficient.", "The values without an axis are for grains of all orientations side by side.", "While one sign of carrier conducts, the coefficient depends on how the relaxation time changes with energy, and not on its length. The second set of values has scattering in proportion to the density of states, which in doped crystals missed measurements by more, nearly always falling short, and sometimes had the wrong sign.", "The highest power factor is sought among the dopings of 10¹⁷ to 10²¹ per cm³ that give the coefficient the carriers' own sign, and leave the Fermi level within 0.5 eV of the gap.", "Doping only moves the Fermi level in the static crystal's bands, which is crude at 10²¹ per cm³. Phonon drag and polarons are left out, and whether the crystal can be so doped or so heated isn't calculated.", "The remaining notes are on the crystal's structure and ground state.", "The gap in r²SCAN is typically 20 to 30% too narrow, by our tests."], "caution": "Some of these results are doubtful; see the notes after them.", "values": {"net_doping_per_cm3": [1e+18, 1e+19, 1e+20, 1e+21], "seebeck_coefficient_microvolt_per_K": {"300 K": [-366, -180, -53, null], "600 K": [-457, -263, -99, null], "900 K": [-511, -315, -138, null]}, "seebeck_coefficient_with_scattering_by_density_of_states_microvolt_per_K": {"300 K": [-321, -140, -32, null], "600 K": [-409, -217, -64, null], "900 K": [-460, -265, -95, null]}, "seebeck_coefficient_by_axis_microvolt_per_K": {"a": {"300 K": [-366, -180, -52, null], "600 K": [-457, -263, -100, null], "900 K": [-512, -316, -139, null]}, "b": {"300 K": [-366, -180, -53, null], "600 K": [-457, -263, -100, null], "900 K": [-511, -315, -139, null]}, "c": {"300 K": [-366, -179, -53, null], "600 K": [-457, -263, -98, null], "900 K": [-510, -314, -137, null]}}, "conductivity_over_relaxation_time_1e18_per_ohm_m_s": {"300 K": [0.074, 0.73, 6.9, null], "600 K": [0.072, 0.71, 6.8, null], "900 K": [0.069, 0.69, 6.6, null]}, "conductivity_over_relaxation_time_by_axis_1e18_per_ohm_m_s": {"a": {"300 K": [0.075, 0.74, 7.0, null], "600 K": [0.073, 0.72, 6.9, null], "900 K": [0.07, 0.7, 6.7, null]}, "b": {"300 K": [0.07, 0.69, 6.5, null], "600 K": [0.067, 0.67, 6.4, null], "900 K": [0.065, 0.65, 6.2, null]}, "c": {"300 K": [0.078, 0.77, 7.2, null], "600 K": [0.075, 0.74, 7.1, null], "900 K": [0.072, 0.72, 6.8, null]}}, "fermi_level_above_the_conduction_band_bottom_eV": {"300 K": [-0.04, 0.03, 0.2, null], "600 K": [-0.14, -0.02, 0.19, null], "900 K": [-0.27, -0.08, 0.17, null]}, "conductivity_mass_in_electron_masses": {"300 K": [0.38, 0.38, 0.41, null], "600 K": [0.39, 0.4, 0.42, null], "900 K": [0.41, 0.41, 0.43, null]}, "seebeck_mass_in_electron_masses": {"300 K": [0.37, 0.37, 0.38, null], "600 K": [0.38, 0.38, 0.38, null], "900 K": [0.38, 0.38, 0.39, null]}, "highest_power_factor_over_relaxation_time_1e10_W_per_m_K2_s": {"300 K": 2.5, "600 K": 7.0, "900 K": 13}, "doping_at_that_power_factor_per_cm3": {"300 K": 2e+19, "600 K": 5e+19, "900 K": 1e+20}, "seebeck_coefficient_at_that_power_factor_microvolt_per_K": {"300 K": -129, "600 K": -136, "900 K": -133}, "gap_of_these_bands_eV": 3.77}, "structure": {"cell": {"a": 10.329, "b": 7.727, "c": 9.133}, "sites": [["Ca", "4a", 0.1144, 0.0027, 0], ["Ca", "4a", 0.1796, 0.4933, 0.0482], ["Ga", "4a", 0.094, 0.6853, 0.6717], ["Ga", "4a", 0.1166, 0.2838, 0.6729], ["Ga", "4a", 0.129, 0.6917, 0.3448], ["Ga", "4a", 0.1517, 0.2399, 0.3458], ["O", "4a", 0.0314, 0.4764, 0.6081], ["O", "4a", 0.0423, 0.2404, 0.8529], ["O", "4a", 0.047, 0.1729, 0.1944], ["O", "4a", 0.0921, 0.1338, 0.5157], ["O", "4a", 0.1798, 0.6578, 0.8443], ["O", "4a", 0.1974, 0.4706, 0.3193], ["O", "4a", 0.2058, 0.7455, 0.5223], ["O", "4a", 0.2037, 0.7946, 0.1789]], "relaxed_in": "r²SCAN", "starting_structure": "a measured one from the Crystallography Open Database"}, "ground_state": {"method": "r²SCAN", "program": "dft", "energy_above_hull_meV_per_atom": 0, "magnetic_order": "none"}, "notes_on_the_results": {"notes": ["The bands have a gap of 3.77 eV, against a gap of 3.77 eV without spin–orbit coupling.", "Within 0.3 eV of their bottom, the conduction bands have minima at Γ (one valley).", "The sums count the calculated bands' states within 1.2 eV of the band edges, with BoltzTraP2's limit on the Fermi function's argument (fd._FD_XMAX) set to 60. For the second set, our script finds the mean squared velocity at each energy in bins of 0.005 meV, on up to eight randomly shifted k-meshes.", "BoltzTraP2 interpolated the bands from 351 k-points that symmetry leaves distinct, and misses further points near the edges by about 1 meV. The crystal's lattice planes lie up to 10.3 Å apart, so each k-point near a band edge was put on a line of 16 across the zone, at right angles to those planes. As a check, the sums were repeated with lines of half as many, and with a Fourier series that is smoother from one line to the next, each time with other random shifts. That changes the given tables of Seebeck coefficients and conductivities by 3% or less, with a coefficient's size taken as at least 86 μV/K and at most 500.", "A null Seebeck coefficient at one doping is where the Fermi level would lie over 0.5 eV beyond the gap, which wasn't calculated."]}, "run_times": {"this_property": ["r²SCAN+SOC single point with band energies, 3 runs (56 atoms, 3×3×3 k-mesh): from 93 s (bands at 18 k-points) to 6.5 min (bands at 31 k-points) on 16 vCPUs, summing to 11 min.", "r²SCAN+SOC single point with band energies, 4 runs (56 atoms, 3×3×3 k-mesh): from 9.0 min to 18 min (both of those: bands at 70 k-points) on 16 vCPUs (Intel Xeon), summing to 58 min.", "BoltzTraP2, band interpolation and Boltzmann transport, 3 runs (56 atoms, 84 bands): from 39 s (351 irreducible k-points) to 41 s (185 irreducible k-points) on 4 vCPUs (AMD EPYC), summing to 2.0 min.", "BoltzTraP2, band interpolation and search for valleys (56 atoms, 84 bands, 78 irreducible k-points): 2 s on 4 vCPUs (AMD EPYC).", "Together these used 19 vCPU-hours."]}}